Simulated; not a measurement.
{"formula": "Cs2MgGe3Se8", "space_group": "P2_12_12_1", "property": "relaxed structure and ground state", "method": {"name": "r²SCAN+D4", "program": "dft", "in_general": "The crystal is relaxed with density functional theory in a plane-wave PAW code, using r²SCAN+D4, with spin. That is r²SCAN, a meta-GGA functional, with the D4 correction for dispersion forces. DFT starts from a learned potential's guess (PET-MAD or PET-OMat) where that lies near the starting structure, and from the starting structure too where the guess goes far. A few collinear magnetic orders are tried wherever a moment survives, and the relaxation keeps the starting symmetry unless such an order lowers it. All this is at 0 K, for perfectly ordered crystals, without zero-point energy, spin–orbit coupling or a Hubbard U. D4 adds an attraction between pairs of atoms, whose strength goes by their elements, their numbers of neighbours and their estimated charges, and a term for triples. For many elements the pairs' strength can change abruptly with the number of neighbours, which put steps of up to 40 meV per atom in the energies of their measured crystals as we scaled the cells. Such steps turned up with Be, Na, Mg, K, Ca, Cr, Mn, Fe, Co, Ni, Rb, Sr, Tc, Ru, Pd, In, Sn, Cs, Ba, Eu, Re, Os, Tl and Pb, though seldom with some of them. Smaller ones, of up to about 7 meV per atom, also turned up with some of the other elements, most often Mo and W."}, "notes": ["The dispersion term of r²SCAN+D4 can change abruptly with an atom's number of neighbours. As we scaled measured crystals' cells, this put steps of up to 29 meV per atom in the energies of some with Mg, and of up to 5 meV per atom in the energies of some with Cs. We didn't check this crystal or its elements' references for such a step. One could make its cell and energy wrong."], "values": {"volume_Å3_per_atom": 31.51, "density_g_per_cm3": 4.29, "formation_energy_eV_per_atom": -0.84, "band_gap_eV": 1.94, "least_direct_gap_eV": 1.94, "magnetic_order": "none"}, "structure": {"cell": {"a": 7.707, "b": 12.834, "c": 17.84}, "sites": [["Cs", "4a", 0.2266, 0.1908, 0.3489], ["Cs", "4a", 0.243, 0.1242, 0.9462], ["Mg", "4a", 0.015, 0.0004, 0.6524], ["Ge", "4a", 0.0143, 0.5261, 0.3462], ["Ge", "4a", 0.2347, 0.5519, 0.6774], ["Ge", "4a", 0.2415, 0.5582, 0.0173], ["Se", "4a", -0.0016, 0.4046, 0.4502], ["Se", "4a", 0.0048, 0.9137, 0.2628], ["Se", "4a", 0.0064, 0.1229, 0.7663], ["Se", "4a", 0.0127, 0.1189, 0.5351], ["Se", "4a", 0.2173, 0.3718, 0.6406], ["Se", "4a", 0.2317, 0.1303, 0.1511], ["Se", "4a", 0.2346, 0.3779, 0.0528], ["Se", "4a", 0.2394, 0.3716, 0.8436]], "relaxed_in": "r²SCAN+D4", "starting_structure": "a measured one from the Crystallography Open Database", "before_relaxation": {"space_group": "P2_12_12_1", "cell": {"a": 7.663, "b": 12.724, "c": 17.772}, "sites": [["Cs", "4a", 0.2306, 0.1874, 0.3483], ["Cs", "4a", 0.2442, 0.1261, 0.9462], ["Mg", "4a", 0.0193, 0.001, 0.6524], ["Ge", "4a", 0.0168, 0.5255, 0.3467], ["Ge", "4a", 0.235, 0.5501, 0.6776], ["Ge", "4a", 0.2399, 0.56, 0.017], ["Se", "4a", 0, 0.4027, 0.4497], ["Se", "4a", 0.0038, 0.9127, 0.2622], ["Se", "4a", 0.0089, 0.1212, 0.7677], ["Se", "4a", 0.0154, 0.1207, 0.5353], ["Se", "4a", 0.221, 0.3694, 0.6402], ["Se", "4a", 0.2285, 0.1313, 0.1501], ["Se", "4a", 0.2341, 0.3796, 0.053], ["Se", "4a", 0.2365, 0.3719, 0.8435]]}}, "measured": ["Measured at an unlisted temperature: a = 7.663 Å, b = 12.724 Å and c = 17.772 Å (Morris et al., Chemistry of Materials, 2013; COD 4001805). The relaxed volume is 1.8% larger. In the measured cell, the relaxed fractional coordinates put every atom within 0.06 Å of its measured place."], "notes_on_the_results": {"notes": ["Relaxed Cs₂MgGe₃Se₈: space group P2_12_12_1, 56 atoms in the primitive cell, 31.51 Å³ per atom, 4.29 g/cm³", "Neighbours: Cs1 has 10 Se at 3.61 to 4.33 Å [1 more Se at 4.76 Å]. Cs2 has 9 Se at 3.66 to 3.97 Å. Mg has 4 Se (3 at 2.57 and 1 at 2.59 Å) [MgSe₄ tetrahedron, angles 99 to 115°]. Ge1, Ge2 and Ge3 have 4 Se at 2.30 to 2.43 Å [GeSe₄ tetrahedron, angles 96 to 117°]. Se1 has 2 Ge at 2.38 and 2.43 Å (102° apart) and 3 Cs (1 at 3.73, 1 at 3.85 and 1 at 4.33 Å). Se2 and Se7 have 2 Ge at 2.38 to 2.43 Å (83 to 101° apart) and 3 Cs at 3.77 to 4.23 Å. Se3 and Se6 have 1 Ge at 2.30 to 2.32 Å, 1 Mg at 2.57 Å and 2 Cs at 3.61 to 3.82 Å. Se4 has 1 Ge at 2.31 Å, 1 Mg at 2.59 Å and 3 Cs (1 at 3.82, 1 at 3.89 and 1 at 3.97 Å). Se5 has 2 Ge at 2.40 and 2.41 Å (83° apart) and 2 Cs at 3.87 and 4.01 Å. Se8 has 1 Ge at 2.31 Å, 1 Mg at 2.57 Å and 1 Cs at 3.66 Å. The shortest Ge–Ge distance is 3.19 Å and Mg–Ge 3.65 Å.", "Formation energy: −0.840 eV per atom, from bcc Cs (space group Im-3m), hcp Mg (space group P6_3/mmc), Ge (space group Fd-3m) and trigonal Se (space group P3_121).", "Magnetism: no moments survive from a start with parallel spins.", "Band gap (r²SCAN+D4): 1.94 eV, direct, at a point near k = (0, 0.17, 0). Here k is in the reciprocal axes of the conventional cell."]}, "run_times": {"this_calculation": ["The learned potential PET-MAD, first guess at the structure, which DFT may not use (56 atoms): 18 s on 4 vCPUs (AMD EPYC).", "r²SCAN+D4 single point, 2 runs (56 atoms): 59 s (6 k-points, spin-polarised) and 97 s (45 k-points) on 16 vCPUs (AMD EPYC).", "r²SCAN+D4 relaxation (56 atoms, 6 k-points, 7 steps): 60 s on 16 vCPUs (AMD EPYC).", "r²SCAN+D4 single point with band energies, 2 runs (56 atoms, 8 k-points, bands at 28 k-points): 93 s to 1.9 min each on 16 vCPUs (AMD EPYC).", "Together these used 1.9 vCPU-hours."]}}